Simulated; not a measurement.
{"formula": "Nd2Zn15Ge2", "space_group": "R-3m", "property": "plasma frequency and Fermi velocity", "method": {"name": "r²SCAN", "program": "Our DFT code and BoltzTraP2 26.3.1", "known_error": "In our tests on 28 metals, its plasma frequencies missed the measured ones by 13% in the median and were mostly too high, most of all in the magnets Fe and FeSn, at 1.7 and 2.6 times the measured."}, "notes": ["BoltzTraP2 interpolated the bands from 1353 irreducible k-points. The sums over the Fermi surface are at 300 K, without spin–orbit coupling. The plasma frequency is Drude's, unscreened. All electrons are taken to have one mean free path λ, which isn't calculated. Correlations that make electrons heavier are left out.", "The remaining notes are on the crystal's structure and ground state.", "Nd is calculated as trivalent, with its 4f electrons held in the core, so their moment and levels are left out. Its PAW file is pslibrary's, regenerated with an added f projector that was set by agreement with VASP."], "values": {"plasma_frequency_eV": 4.05, "rms_fermi_velocity_1e5_m_per_s": 6.73, "resistivity_times_mean_free_path_1e-16_ohm_m2": 22.1, "lowest_plasma_frequency_eV": 4.05, "highest_plasma_frequency_eV": 4.07, "resistivity_times_mean_free_path_along_best_axis_1e-16_ohm_m2": 21.9, "resistivity_times_mean_free_path_along_worst_axis_1e-16_ohm_m2": 22.7}, "structure": {"cell": {"a": 9.184, "c": 12.744}, "sites": [["Nd", "6c", 0, 0, 0.3331], ["Zn", "9d", 0.5, 0, 0.5], ["Zn", "18f", 0.3132, 0, 0], ["Zn", "18h", 0.1603, 0.8397, 0.4919], ["Ge", "6c", 0, 0, 0.0986]], "relaxed_in": "r²SCAN", "starting_structure": "a measured one from the Crystallography Open Database"}, "ground_state": {"method": "r²SCAN", "program": "our DFT code", "energy_above_hull_meV_per_atom": 74, "magnetic_order_without_4f_moments": "none"}, "notes_on_the_results": {"notes": ["The plasma frequency is 4.05 eV in the ab plane and 4.07 along c, with a root mean square of 4.05. On their own k-mesh, these sums have 0.23 states per eV and atom at the Fermi level.", "The resistivity times λ is 21.9 × 10⁻¹⁶ Ω m² in the ab plane and 22.7 along c, with a harmonic mean of 22.1."]}, "run_times": {"this_property": ["Our DFT code, r²SCAN single point with band energies, 9 runs (19 atoms, 175 k-points): from 14 s (bands at 35 k-points) to 1.8 min (bands at 1,353 k-points) on 16 vCPUs (AMD EPYC), summing to 7.0 min.", "BoltzTraP2, band interpolation and Boltzmann transport, 5 runs (19 atoms, 6 bands): from 4 s (35 irreducible k-points) to 14 s (1,353 irreducible k-points) on 4 vCPUs (AMD EPYC), summing to 39 s.", "Together these used 1.9 vCPU-hours."]}}